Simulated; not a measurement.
{"formula": "WPt12In3", "space_group": "P4/mmm", "property": "magnetic moments under pressure", "method": {"name": "r²SCAN, from cells of slightly less and more volume with the shape and atoms relaxed, at 0 K", "program": "dft", "known_error": "In our tests of r²SCAN on three strongly magnetic metals, the net moment's fall with pressure was within 12% of the measured one in two of them, but three times too small in YFe₂, and in 29 crystals whose d ln m/d ln V was 1 or more, another meta-GGA found no magnetic order in half, and typically differed by a factor of two in the rest."}, "notes": ["The values leave out spin–orbit coupling."], "caution": "The crystal's structure or ground state is in some doubt; see the notes after the results.", "structure": {"cell": {"a": 3.997, "c": 15.991}, "sites": [["W", "1a", 0, 0, 0], ["Pt", "1c", 0.5, 0.5, 0], ["Pt", "1d", 0.5, 0.5, 0.5], ["Pt", "2h", 0.5, 0.5, 0.245], ["Pt", "4i", 0, 0.5, 0.1166], ["Pt", "4i", 0, 0.5, 0.3743], ["In", "1b", 0, 0, 0.5], ["In", "2g", 0, 0, 0.2518]], "relaxed_in": "r²SCAN", "starting_structure": "a calculated one from the Alexandria database"}, "values": {"log_moment_slope_with_log_volume": null, "hydrostatic_bulk_modulus_GPa": 230}, "ground_state": {"method": "r²SCAN", "program": "dft", "energy_above_hull_meV_per_atom": 0, "magnetic_order": "ferromagnetic", "kind_of_order_is_decided_in_this_method": false}, "notes_on_the_results": {"notes": ["With 2% less and more volume (steps of 0.02 in ln V), and the shape and atoms relaxed, in the same magnetic order, the pressure changes by +4.86 and −4.34 GPa, which is a bulk modulus of 230 GPa. Each 1% of volume changes a by 0.32% and c by 0.36%.", "The moments are too weak for a slope, at 0.014 μB per atom. From the squeezed cell to the stretched one, the integral of the spin density's size is 0.014, 0.014 and 0.012 μB per atom.", "The remaining notes are on the crystal's structure and ground state.", "The magnetic order is undecided, since the lowest states are too close to rank with confidence. DFT often gives a metal weak moments that the real one lacks, so this one's may not be real."]}, "run_times": {"this_property": ["r²SCAN relaxation in a fixed cell, 5 runs (16 atoms, 324 k-points, spin-polarised): from 25 s (2 steps) to 73 s (4 steps) on 16 vCPUs (Intel Xeon), summing to 4.0 min."]}}